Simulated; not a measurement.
{"formula": "BeZnGe2As4", "space_group": "I-42m", "property": "point defect", "of": {"defect": "Ge vacancy"}, "method": {"name": "HSE06 supercell at one k-point, with the atoms held where r²SCAN left them after a search in PBEsol, and corrected for its size", "program": "VASP 6.6.1, with our DFT code for the band gap and the permittivities, and pydefect 0.10.1 for the correction", "known_error": "This sort of defect wasn't checked systematically, but donors' levels deeper than 0.1 eV were 0.3 eV from measured ones on average, and anion vacancies' 0.5 eV; those tests had no host whose gap r²SCAN closes."}, "notes": ["Charges from +2 to −4 were calculated, in a supercell of 48 atoms whose images lie 10.3 Å apart. There, at one mean-value k-point, away from Γ, VASP relaxed 34 defect structures with PBEsol, and then, with r²SCAN, the best at each charge that the defect held. A relaxation stops, often at its first step in the second functional, once it is predicted to gain under 4 meV more in the first or 8 meV in the second, and that gain is counted. One that runs out of steps may have up to 50 meV left. The size correction (after Kumagai and Oba) uses a static permittivity of 12.9 to 13.2 by axis, from our DFT code's perturbation theory with r²SCAN. That functional gives this crystal a direct gap of only 0.35 eV, so the permittivity is a rough one, from a coarse k-mesh that avoids the points of high symmetry.", "At a charge of −2 or above, the vacancy's holes can bond the anions around it in many ways. So further starting structures brought those anions together, or moved one towards the empty site. The most promising new structures, if any, were also relaxed in r²SCAN, and count where it finds them clearly lower. A still lower one isn't ruled out."], "caution": "Some of these results are doubtful; see the notes after them.", "values": {"host_band_gap_eV": 0.46, "stable_charges": [0], "transition_levels": []}, "structure": {"cell": {"a": 5.536, "c": 10.987}, "sites": [["Be", "2a", 0, 0, 0], ["Zn", "2b", 0, 0, 0.5], ["Ge", "4d", 0, 0.5, 0.25], ["As", "8i", 0.2367, 0.2367, 0.1157]], "relaxed_in": "r²SCAN", "starting_structure": "a calculated one from the Alexandria database"}, "ground_state": {"method": "r²SCAN", "program": "our DFT code", "energy_above_hull_meV_per_atom": 15, "magnetic_order": "none"}, "notes_on_the_results": {"notes": ["VASP then ran HSE06 on two of the defect's structures and on the perfect cell, with the atoms held. Those are the states that were stable in r²SCAN or might become so, and the hybrid hasn't tested any other charge. The valence-band top is the perfect cell's highest level, moved by r²SCAN's step from its k-point to the true top, and the gap of 0.5 eV is HSE06's by our DFT code.", "The defect is neutral at every Fermi level, with no level found in the gap. No positive state was found to be stable in the gap (though the crossing (+1/0) lies only 0.08 eV inside the valence band). No negative state was found to be stable in the gap.", "Counting from the valence-band top, the study from r²SCAN's energies, in the same gap, has no level in the gap.", "At a charge of 0, one As atom nearby moves 2.3 Å, into the empty site, and then has 3 As at 2.47 to 2.51 Å.", "At a charge of 0 it has in effect become As on Ge's site beside a vacancy of As. No barrier to that change was calculated, so a plain vacancy may persist, with other levels. Only the nearest neighbours are listed, so longer bonds may be left out.", "The remaining notes are on the crystal's structure and ground state.", "In r²SCAN, a gap as narrow as this crystal's is often half the real one, or less."]}, "run_times": {"this_property": ["Our DFT code, r²SCAN single point, 2 runs (8 atoms): 6 s (75 k-points) and 9 s (245 k-points) on 4 vCPUs (AMD EPYC).", "Our DFT code, r²SCAN single point with band energies, 4 runs (8 atoms, 147 k-points): from 8 s (bands at 7 k-points) to 17 s (bands at 90 k-points) on 4 vCPUs (AMD EPYC), summing to 41 s.", "Our DFT code, HSE06 single point with band energies, 2 runs (8 atoms, 5×5×5 k-mesh, bands at 3 k-points): 78 to 80 s each on 16 vCPUs (AMD EPYC).", "Our DFT code, r²SCAN DFPT permittivity and Born charges with their ground state (8 atoms, 75 k-points): 11 min on 4 vCPUs (AMD EPYC).", "Our DFT code, r²SCAN DFPT Γ-point phonons with their ground state (8 atoms, 75 k-points): 7.8 min on 16 vCPUs (AMD EPYC).", "pydefect, finite-size charge corrections, 35 runs: 2 to 4 s each on 4 vCPUs, summing to 86 s.", "Its runs, timed or not, include those on the perfect crystal, and the semilocal search for the defect's structures."]}}